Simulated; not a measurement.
{"formula": "VPd9Bi2", "space_group": "P4/mmm", "property": "Bader charges", "method": {"name": "r²SCAN, with Bader's analysis of the density", "program": "our DFT code", "known_error": "In our tests on over 100 crystals, our DFT code's and VASP's mean charges of an element differed by 0.01 e in the median, and by about 0.3 e at most, in perchlorates, where our DFT code's match a calculation with all the electrons."}, "notes": ["Sites are numbered by element in the order of the structure's list, and are given only where an element's atoms differ by 0.05 e or more.", "A Bader charge is not an oxidation state: in a salt it's usually smaller, and in an alloy it also counts how the atoms share the space.", "Our own script averages the atoms' charges, and gives any maximum of the density on a bond between two like atoms of a non-metal or metalloid to those atoms.", "Electrons between the atoms, as in an electride, count as an atom's unless the density has a maximum there.", "The values leave out spin–orbit coupling.", "The remaining notes are on the crystal's structure and ground state.", "r²SCAN can give a metal moments that are too large, or that the real one lacks, and can choose the wrong order."], "values": {"mean_charges_e": {"V": 1.26, "Pd": -0.29, "Bi": 0.66}, "charges_of_unlike_sites_e": {"Pd1": -0.33, "Pd2": -0.21, "Pd3": -0.24, "Pd4": -0.33}, "mean_basin_volumes_Å3": {"V": 10.5, "Pd": 16.5, "Bi": 18.7}}, "structure": {"cell": {"a": 4.031, "c": 12.088}, "sites": [["V", "1a", 0, 0, 0], ["Pd", "1c", 0.5, 0.5, 0], ["Pd", "2e", 0, 0.5, 0.5], ["Pd", "2h", 0.5, 0.5, 0.3289], ["Pd", "4i", 0, 0.5, 0.1526], ["Bi", "2g", 0, 0, 0.3257]], "relaxed_in": "r²SCAN", "starting_structure": "a calculated one from the Alexandria database"}, "ground_state": {"method": "r²SCAN", "program": "our DFT code", "energy_above_hull_meV_per_atom": 18, "magnetic_order": "antiferromagnetic"}, "run_times": {"this_property": ["Our DFT code, r²SCAN single point with Bader charges (24 atoms, 243 k-points, spin-polarised): 81 s on 16 vCPUs (AMD EPYC)."]}}